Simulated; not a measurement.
{"formula": "Ca2Pd4Ga3Ge", "space_group": "P-4m2", "property": "plasma frequency and Fermi velocity", "method": {"name": "r²SCAN", "program": "The DFT code and BoltzTraP2 26.3.1", "known_error": "In our tests on 28 metals, its plasma frequencies missed the measured ones by 13% in the median and were mostly too high, most of all in the magnets Fe and FeSn, at 1.7 and 2.6 times the measured."}, "notes": ["BoltzTraP2 interpolated the bands from 702 irreducible k-points. The sums over the Fermi surface are at 300 K, without spin–orbit coupling. The plasma frequency is Drude's, unscreened. All electrons are taken to have one mean free path λ, which isn't calculated. Correlations that make electrons heavier are left out."], "values": {"plasma_frequency_eV": 4.65, "rms_fermi_velocity_1e5_m_per_s": 5.46, "resistivity_times_mean_free_path_1e-16_ohm_m2": 13.4, "lowest_plasma_frequency_eV": 3.78, "highest_plasma_frequency_eV": 5.02, "resistivity_times_mean_free_path_along_best_axis_1e-16_ohm_m2": 10.9, "resistivity_times_mean_free_path_along_worst_axis_1e-16_ohm_m2": 24.5}, "structure": {"cell": {"a": 4.254, "c": 10.377}, "sites": [["Ca", "2g", 0, 0.5, 0.2538], ["Pd", "1a", 0, 0, 0], ["Pd", "1b", 0.5, 0.5, 0], ["Pd", "2g", 0, 0.5, 0.6327], ["Ga", "1c", 0.5, 0.5, 0.5], ["Ga", "2g", 0, 0.5, 0.8714], ["Ge", "1d", 0, 0, 0.5]], "relaxed_in": "r²SCAN", "starting_structure": "a calculated one from the Alexandria database"}, "ground_state": {"method": "r²SCAN", "program": "dft", "energy_above_hull_meV_per_atom": 44, "magnetic_order": "none"}, "notes_on_the_results": {"notes": ["The plasma frequency is 5.02 eV in the ab plane and 3.78 along c, with a root mean square of 4.65. On their own k-mesh, these sums have 0.52 states per eV and atom at the Fermi level.", "The resistivity times λ is 10.9 × 10⁻¹⁶ Ω m² in the ab plane and 24.5 along c, with a harmonic mean of 13.4."]}, "run_times": {"this_property": ["r²SCAN single point with band energies (10 atoms, 256 k-points, bands at 50 k-points): 33 s on 4 vCPUs (AMD EPYC).", "r²SCAN single point with band energies, 6 runs (10 atoms, 256 k-points): from 12 s (bands at 126 k-points) to 41 s (bands at 320 k-points) on 16 vCPUs (AMD EPYC), summing to 2.9 min.", "BoltzTraP2, band interpolation and Boltzmann transport, 4 runs (10 atoms, 10 bands): from 10 s (276 irreducible k-points) to 11 s (702 irreducible k-points) on 4 vCPUs (Intel Xeon), summing to 43 s.", "Together these used 52 vCPU-minutes."]}}